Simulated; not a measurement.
{"formula": "Ge2O3F2", "space_group": "P-1", "property": "Bader charges", "method": {"name": "r²SCAN, with Bader's analysis of the density", "program": "our DFT code", "known_error": "In our tests on over 100 crystals, our DFT code's and VASP's mean charges of an element differed by 0.01 e in the median, and by about 0.3 e at most, in perchlorates, where our DFT code's match a calculation with all the electrons."}, "notes": ["Sites are numbered by element in the order of the structure's list, and are given only where an element's atoms differ by 0.05 e or more.", "A Bader charge is not an oxidation state: in a salt it's usually smaller, and in an alloy it also counts how the atoms share the space.", "Our own script averages the atoms' charges, and gives any maximum of the density on a bond between two like atoms of a non-metal or metalloid to those atoms.", "The remaining notes are on the crystal's structure and ground state.", "The gap in r²SCAN is typically 20 to 30% too narrow, by our tests."], "values": {"mean_charges_e": {"Ge": 2.63, "O": -1.26, "F": -0.74}, "charges_of_unlike_sites_e": {"Ge1": 2.61, "Ge2": 2.66, "O1": -1.26, "O2": -1.3, "O3": -1.23}, "mean_basin_volumes_Å3": {"Ge": 6.0, "O": 11.4, "F": 11.1}}, "structure": {"cell": {"a": 4.57, "b": 5.103, "c": 6.405, "alpha": 101.47, "beta": 109.45, "gamma": 93.33}, "sites": [["Ge", "2i", 0.088, 0.2324, 0.19], ["Ge", "2i", 0.4093, 0.2987, 0.7919], ["O", "2i", 0.1234, 0.1164, 0.8959], ["O", "2i", 0.2873, 0.6262, 0.9039], ["O", "2i", 0.3206, 0.5421, 0.303], ["F", "2i", 0.0981, 0.2371, 0.4977], ["F", "2i", 0.4757, 0.0324, 0.294]], "relaxed_in": "r²SCAN", "starting_structure": "a calculated one from the Open Quantum Materials Database"}, "ground_state": {"method": "r²SCAN", "program": "our DFT code", "energy_above_hull_meV_per_atom": 89, "magnetic_order": "none"}, "run_times": {"this_property": ["Our DFT code, r²SCAN single point with Bader charges (14 atoms, 280 k-points): 11 s on 16 vCPUs (AMD EPYC)."]}}